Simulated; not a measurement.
{"formula": "La2ScCrS6", "space_group": "P2_1/c", "property": "dielectric response", "method": {"name": "r²SCAN finite displacements for the vibrations and the Born charges, by forces and Berry phases, and PBEsol+U (U = 2.8 eV on Cr) perturbation theory for the electronic permittivity, at 0 K, in its magnetic order", "program": "dft", "known_error": "In our tests on magnetic insulators, nearly all with a U, PBEsol's electronic permittivity on its own structures was typically 17% above the measured one (17 crystals, whose mean errors ran from 5 to 40%), and in CrN, where it stood in as it does here, both permittivities were about 35% above those of one measured film."}, "notes": ["The indices and the reflectance, at normal incidence, hold well below the gap and above the vibrations, and the polarisability is by Clausius and Mossotti's relation. A single permittivity is a mean over directions, and the single index and the reflectance follow from the mean electronic permittivity. The principal indices are listed lowest first, and the birefringence is their spread.", "Tensors have x along a and y in the plane of a and b, and a Born tensor is that of the atom at its site's listed position, with a row for each direction of the field. An element's sites are numbered in the structure's order.", "The listed frequencies are harmonic, at Γ and transverse, with each degenerate set given once. Stability away from Γ wasn't calculated.", "The remaining notes are on the crystal's structure and ground state.", "r²SCAN can choose the wrong magnetic order, or give one to a crystal that really has none."], "caution": "Some of these results are doubtful; see the notes after them.", "values": {"static_permittivity": 22.0, "electronic_permittivity": 9.59, "ionic_permittivity": 12.4, "refractive_index": 3.1, "principal_refractive_indices": [3.03, 3.092, 3.166], "birefringence": 0.136, "reflectance_below_the_gap": 0.262, "electronic_polarisability_Å3_per_formula_unit": 38.3, "static_permittivity_tensor": [[22.7, 0, 0.6], [0, 22.3, 0], [0.6, 0, 21.0]], "electronic_permittivity_tensor": [[9.18, 0, 0.03], [0, 10.0, 0], [0.03, 0, 9.56]], "born_charges_e": [{"site": "La", "mean": 4.25, "tensor": [[4.29, -0.29, -0.1], [-0.18, 4.34, 0.1], [-0.04, 0.15, 4.12]]}, {"site": "Sc", "mean": 4.64, "tensor": [[4.21, -0.67, 0.65], [0.38, 4.97, 0.17], [-0.45, 0.1, 4.74]]}, {"site": "Cr", "mean": 2.99, "tensor": [[2.69, -0.29, -0.13], [0.03, 3.27, 0.02], [0.25, 0.11, 3.0]]}, {"site": "S1", "mean": -2.7, "tensor": [[-2.45, -0.36, -0.11], [-0.57, -1.99, 0.01], [0.04, -0.07, -3.65]]}, {"site": "S2", "mean": -2.67, "tensor": [[-2.65, 0.69, -0.29], [0.7, -3.22, 0.18], [-0.19, 0.2, -2.14]]}, {"site": "S3", "mean": -2.69, "tensor": [[-2.62, -0.61, 0.24], [-0.77, -3.25, 0.17], [0.3, 0.13, -2.19]]}], "infrared_active_frequencies_cm-1": [66, 84, 90, 114, 114, 120, 122, 134, 152, 163, 169, 174, 188, 189, 198, 206, 211, 214, 221, 231, 245, 248, 255, 268, 270, 281, 285, 289, 292, 299, 304, 321, 324], "permittivity_that_each_adds": [0.0, 0.02, 0.24, 0.0, 1.36, 0.28, 1.26, 0.18, 0.06, 0.15, 0.39, 0.21, 1.19, 0.3, 0.58, 0.62, 0.56, 0.0, 0.63, 1.79, 0.3, 0.01, 0.23, 0.06, 0.1, 0.07, 0.09, 0.49, 0.04, 0.44, 0.0, 0.0, 0.75], "other_optical_frequencies_cm-1": [76, 80, 92, 97, 108, 117, 159, 165, 172, 175, 188, 195, 215, 225, 248, 253, 261, 275, 280, 282, 286, 335, 347, 359], "highest_polar_longitudinal_frequency_cm-1": 376}, "structure": {"cell": {"a": 6.489, "b": 7.056, "c": 11.411, "beta": 124.03}, "sites": [["La", "4e", 0.2829, 0.0917, 0.7513], ["Sc", "2a", 0, 0, 0], ["Cr", "2d", 0.5, 0, 0.5], ["S", "4e", 0.1537, 0.021, 0.2576], ["S", "4e", 0.2425, 0.6856, 0.0504], ["S", "4e", 0.3735, 0.199, 0.0516]], "relaxed_in": "r²SCAN", "starting_structure": "a calculated one from the Alexandria database"}, "ground_state": {"method": "r²SCAN", "program": "dft", "energy_above_hull_meV_per_atom": 13, "magnetic_order": "antiferromagnetic"}, "notes_on_the_results": {"notes": ["Perturbation theory here doesn't take r²SCAN with spin, so the electronic permittivity is PBEsol+U's, on the same structure. HSE06 gave no electronic permittivity. The response to a field didn't converge with the k-points of our usual mesh, and no finer one was run. So PBEsol stood in for HSE06, with a U of 2.8 eV on Cr. In our tests PBEsol+U's value was 8 to 34% above HSE06's in seven magnets, and 81% in one with a narrow gap, so it doesn't compare well with another crystal's in HSE06.", "Of the 12.4 that the ions add to the mean permittivity, 1.79 comes from the vibration at 231 cm⁻¹ (kinetic energy 60% S and 27% Cr), 1.36 from that at 114 cm⁻¹ (48% La, 24% S, 15% Sc and 14% Cr) and 1.26 from that at 122 cm⁻¹ (43% S, 30% La, 15% Cr and 12% Sc). The lowest vibration that adds 0.1 or more is at 90 cm⁻¹ (69% La and 21% S), and adds 0.24. The polar vibrations' mean frequency, weighted by what each adds and taken over inverse squares, is 168 cm⁻¹.", "The lowest optical vibration's kinetic energy is 67% La and 22% S, and the highest one's 100% S.", "With so narrow a gap the electronic permittivity can be far off.", "The structure's symmetry forbids piezoelectricity.", "For comparison, the crystal was relaxed again and calculated wholly in PBEsol, with a U of 2.8 eV on Cr. Its volume there is 3.7% smaller. Its gap on the k-mesh is then 0.87 eV. That gives a mean electronic permittivity of 9.83 and a static one of 21.7, with the lowest vibration at 68 cm⁻¹. That relaxation, and any run in PBEsol with phonons or Berry phases, count in this record's times, but not in its values.", "A separate calculation in HSE06, on the structure that is given, and free to go on to a finer k-mesh, gave a mean electronic permittivity of 7.35.", "The remaining notes are on the crystal's structure and ground state.", "Without a U, the gap in r²SCAN of a compound with moments on an open d shell can be several times too narrow."]}, "run_times": {"this_property": ["r²SCAN finite-difference Γ-point phonons with their ground state (20 atoms, 60 k-points, spin-polarised): 16 min on 16 vCPUs (AMD EPYC).", "r²SCAN single point with Berry-phase polarisation, 31 runs (20 atoms, 144 k-points, spin-polarised): 37 s to 2.3 min each on 16 vCPUs, summing to 37 min.", "HSE06 single point (20 atoms, 24 k-points, spin-polarised): 59 s on 16 vCPUs (AMD EPYC).", "HSE06 DFPT permittivity and Born charges with their ground state (20 atoms, 24 k-points, spin-polarised): 52 min on 32 vCPUs (Intel Xeon).", "PBEsol+U single point (20 atoms, 24 k-points, spin-polarised): 20 s on 4 vCPUs (AMD EPYC).", "PBEsol+U single point, 3 runs (20 atoms, 96 k-points, spin-polarised): 25 to 32 s each on 16 vCPUs, summing to 84 s.", "PBEsol+U single point with band energies, 4 runs (20 atoms, 96 k-points, spin-polarised): from 31 s (bands at 51 k-points) to 68 s (bands at 202 k-points) on 16 vCPUs (AMD EPYC), summing to 3.1 min.", "PBEsol+U DFPT permittivity and Born charges with their ground state (20 atoms, 60 k-points, 120-point k-mesh for the density and further k-points of its own for the field's response, spin-polarised): 8.8 min on 16 vCPUs (AMD EPYC).", "PBEsol+U relaxation (20 atoms, 54 k-points, spin-polarised, 5 steps): 28 s on 16 vCPUs (AMD EPYC).", "PBEsol+U DFPT Γ-point phonons, permittivity and Born charges with their ground state (20 atoms, 60 k-points, 120-point k-mesh for the density and further k-points of its own for the field's response, spin-polarised): 31 min on 16 vCPUs (Intel Xeon).", "Together these used 54 vCPU-hours."]}}